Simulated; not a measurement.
{"formula": "Pd2SnSi", "space_group": "P2_1/m", "property": "electric field gradients and quadrupole couplings", "method": {"name": "r²SCAN", "program": "our DFT code", "known_error": "In our tests on 74 crystals, 83 quadrupole couplings of various elements lay typically 10% from the measured ones, and within 25% four times in five, though small ones can be far off."}, "notes": ["The gradients are for atoms at rest. Vzz is the tensor's principal value of largest size. A coupling is the size of eQVzz/h, for the isotope's tabulated quadrupole moment Q (Stone, IAEA, INDC(NDS)-0833, 2021). A site's number counts its element's sites in the structure's order.", "Spin–orbit coupling is left out, which can move the gradients at and beside Sn. In our tests it moved some heavy elements' by next to nothing, and Bi's in Bi₂Se₃ by over half.", "The remaining notes are on the crystal's structure and ground state.", "r²SCAN puts grey tin, the reference for Sn, about 0.1 eV per atom too far below white tin, the metal (against the real difference in Mehl et al., arXiv:2010.07168). So a metal's formation energy can be about 0.1 eV too high for each Sn atom, as our fit to measured intermetallics also finds, with a wide scatter. That changes its energy above the hull only where elemental Sn is a competing phase."], "caution": "Some of these results are doubtful; see the notes after them.", "values": {"sites": {"Pd1": {"Vzz_1e21_V_per_m2": -5.74, "asymmetry": 0.18, "Vzz_axis": "along a", "isotope": "105Pd", "quadrupole_coupling_size_MHz": 91.6, "highest_NQR_line_MHz": 27.3}, "Pd2": {"Vzz_1e21_V_per_m2": 2.08, "asymmetry": 0.58, "Vzz_axis": "along b", "isotope": "105Pd", "quadrupole_coupling_size_MHz": 33.2, "highest_NQR_line_MHz": 9.41}, "Sn": {"Vzz_1e21_V_per_m2": -6.64, "asymmetry": 0.26}, "Si": {"Vzz_1e21_V_per_m2": -2.2, "asymmetry": 0.68}}}, "structure": {"cell": {"a": 5.802, "b": 3.678, "c": 6.506, "beta": 90.04}, "sites": [["Pd", "2e", 0.0078, 0.25, 0.2401], ["Pd", "2e", 0.4884, 0.25, 0.3284], ["Sn", "2e", 0.2981, 0.25, 0.9166], ["Si", "2e", 0.8015, 0.25, 0.5748]], "relaxed_in": "r²SCAN", "starting_structure": "a calculated one from the Open Quantum Materials Database"}, "ground_state": {"method": "r²SCAN", "program": "our DFT code", "energy_above_hull_meV_per_atom": 33, "magnetic_order": "none"}, "notes_on_the_results": {"notes": ["By Löwdin's projections, Pd1's d orbitals hold 9.28 electrons, and dxy + dx²−y² − (dxz + dyz)/2 − dz² is −0.02, with z along the axis of Vzz; Pd2's d orbitals hold 9.27 electrons, and dxy + dx²−y² − (dxz + dyz)/2 − dz² is −0.03, with z along the axis of Vzz. These counts move charge from anions to cations, so they compare only between sites with like neighbours, and to about 0.03 electron. A positive imbalance makes Vzz more positive, but uneven p orbitals, which aren't counted, often outweigh it.", "The gradient at Pd1 and Pd2 is what is left of large parts that cancel. In our repeats of gradients over 0.3 × 10²¹ V/m² that passed our other checks, our DFT code's and VASP's sizes differed by over a quarter at 3 of 36 sites of Pd and 12 of 55 of Pt.", "At Sn and Si, a coarser mesh of k-points may change the gradient by up to a quarter, or by 0.04 × 10²¹ V/m² where it is small."]}, "run_times": {"this_property": ["Our DFT code, r²SCAN single point with electric field gradients, 2 runs (8 atoms): 20 s (1,320 k-points) and 52 s (2,700 k-points) on 16 vCPUs (Intel Xeon).", "Our DFT code, r²SCAN single point (8 atoms, 616 k-points): 8 s on 16 vCPUs (AMD EPYC).", "Together these used 21 vCPU-minutes."]}}